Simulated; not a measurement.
{"formula": "(NH4)2NbCl6", "space_group": "Fm-3m", "property": "refractive index and optical absorption", "method": {"name": "r²SCAN+rVV10 by independent particles, moved to HSE06's gap, without excitons, local fields, phonons or spin–orbit coupling", "program": "dft", "known_error": "We have no test on magnets, and in our tests on 54 other crystals with direct gaps over 1.2 eV, it missed the refractive index measured below the gap by 3% on average."}, "notes": ["The onsets share the error of HSE06's gap. In our one test on a magnet of a 4d or 5d metal HSE06's gap was about 2 eV wider than the measured one, and in 44 magnetic insulators of 3d metals it missed by 0.7 eV on average.", "Coordinates of k are in the reciprocal axes of the conventional cell.", "The remaining notes are on the crystal's structure and ground state.", "Without a U, the gap in r²SCAN+rVV10 of a compound with moments on an open d shell can be several times too narrow.", "r²SCAN+rVV10 can choose the wrong magnetic order, or give one to a crystal that really has none."], "caution": "Some of these results are doubtful; see the notes after them.", "structure": {"cell": {"a": 9.859}, "sites": [["N", "8c", 0.25, 0.25, 0.25], ["H", "32f", 0.3101, 0.3101, 0.3101], ["Nb", "4a", 0, 0, 0], ["Cl", "24e", 0.2453, 0, 0]], "relaxed_in": "r²SCAN+rVV10", "starting_structure": "a calculated one, made by putting other elements into a structure from the Materials Project or the Crystallography Open Database and relaxing it with the learned potential PET-OMat"}, "values": {"refractive_index_at_long_wavelengths": 2.02, "electronic_permittivity": 4.07, "refractive_index_at_589_nm": 1.4, "abbe_number": null, "onset_of_direct_absorption_at_1_per_μm_eV": 1.66, "onset_above_band_gap_eV": 0.22, "onset_of_direct_absorption_at_10_per_μm_eV": 1.66, "direct_absorption_at_589_nm_per_μm": 0.026, "efficiency_of_an_ideal_solar_cell_0.5_μm_thick_by_direct_absorption_percent": 9.9}, "ground_state": {"method": "r²SCAN+rVV10", "program": "dft", "energy_above_hull_meV_per_atom": 0, "magnetic_order": "ferromagnetic"}, "notes_on_the_results": {"notes": ["Every transition is moved up by 1.19 eV, which makes the least direct gap 1.66 eV, as in HSE06. The band gap in HSE06 is 1.44 eV, and without phonons nothing is absorbed between the two.", "The transition across r²SCAN+rVV10's least direct gap, at a point near k = (0.58, 0.29, 0.29), is weak: its Kane energy 2|p|²/m is 0.06 eV, as a mean over polarisations. No transition at that point up to 3.0 eV higher has a mean Kane energy of 1 eV. But absorption is strong just above that gap, so the transition across the least direct gap doesn't describe the edge.", "Up to 9 eV, the mean ε₂, smoothed by 0.1 eV, has peaks of 6.3 at 1.7 eV, 3.7 at 5.0 eV and 3.8 at 7.7 eV.", "Light of 589 nm lies above the direct gap, so the index there is the real part of a complex one, which we haven't tested and which can change fast with the wavelength. The mean index rises by 1.1546 from 656 to 486 nm, for an Abbe number of 0.4, which doesn't count, since the crystal absorbs at or near those wavelengths.", "Sunlight (AM1.5G) offers 31.4 mA/cm² above the band gap of 1.44 eV, of which a film 500 nm thick on a mirror, with no reflection at its front, absorbs 9.7 by direct transitions. With only the radiative loss of a perfect absorber with that gap, a film's efficiency would be 9.9%. That is as uncertain as the absorption near the edge.", "The shift exceeds the gap that it corrects, so the strength of the absorption near the edge is uncertain. Where that absorption is strong, the index is uncertain too, even at long wavelengths. In a magnet one shift for all transitions is crude, and those within an ion's own shell, which colour many such crystals, are missing. Its magnetic order, with its orbitals, has less symmetry than the given structure, and so adds to any difference between polarisations. Domains, or warmth, would average that part out.", "The order of its spins splits polarisations that the given structure makes alike, so the spread of the onsets is unsure, and the birefringence may owe something to that order.", "The remaining notes are on the crystal's structure and ground state.", "A distortion to a lower symmetry strains the crystal by up to 1.1% and shifts atoms by up to 0.03 Å, which is averaged out in the structure that is given."]}, "run_times": {"this_property": ["HSE06 single point with band energies (17 atoms, 3×3×3 k-mesh, bands at 5 k-points, spin-polarised): 26 s on 16 vCPUs (Intel Xeon).", "r²SCAN+rVV10 single point with independent-particle optics (17 atoms, 196 k-points, 98-point k-mesh for the optics, 94 bands, k·p interpolation between the k-points, spin-polarised): 21 s on 16 vCPUs (Intel Xeon).", "r²SCAN+rVV10 single point with independent-particle optics (17 atoms, 196 k-points, 1 k-point for the optics, 25 empty bands, spin-polarised): 25 s on 16 vCPUs (Intel Xeon).", "Together these used 19 vCPU-minutes."]}}